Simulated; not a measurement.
{"formula": "PbCrO4", "space_group": "P2_1/c", "property": "the elastic constants, and the bulk, shear and Young's moduli, in a hybrid", "method": {"name": "small strains in a hybrid, starting from the crystal as relaxed in r²SCAN0", "program": "dft", "run_in": "r²SCAN0", "as_run": ["The DFT code strained the relaxed crystal in r²SCAN0. Its stresses are corrected for a coarse k-mesh by runs of r²SCAN."], "in_general": "The crystal is strained slightly along each independent direction, in the hybrid that relaxed it and its own magnetic order. Each cell's atoms are relaxed on a coarse k-mesh, and r²SCAN's change of stress on a fine one corrects for that, except in a magnetic or correlated insulator, or where a strain nearly closes r²SCAN's gap. The moduli are Hill's means at 0 K. The DFT code relaxes the crystal and each strained cell's atoms, and gives the stresses. Our own scripts combine them and fit the constants."}, "notes": ["The DFT code strained the relaxed crystal in r²SCAN0. Its stresses are corrected for a coarse k-mesh by runs of r²SCAN."], "values": {"bulk_modulus_in_GPa": 46, "shear_modulus_in_GPa": 22, "Young's_modulus_in_GPa": 56}, "structure": {"cell": {"a": 6.787, "b": 7.406, "c": 8.748, "beta": 127.22}, "sites": [["Pb", "4e", 0.1843, 0.1377, 0.2877], ["Cr", "4e", 0.3209, 0.6632, 0.2017], ["O", "4e", 0.1461, 0.6594, 0.6299], ["O", "4e", 0.1951, 0.5074, 0.2456], ["O", "4e", 0.3499, 0.5997, 0.0363], ["O", "4e", 0.4024, 0.2085, 0.1131]], "relaxed_in": "r²SCAN0", "starting_structure": "a measured one from the Crystallography Open Database"}, "notes_on_the_results": {"notes": ["Elastic constants in GPa (atoms relaxed under strains of about 1%, x along a and y in the plane of a and b): C₁₁ = 106, C₁₂ = 20.1, C₁₃ = 27.3, C₂₂ = 88.3, C₂₃ = 32.7, C₃₃ = 62.6, C₄₄ = 27.9, C₅₅ = 15.0, C₆₆ = 17.8, C₁₅ = 3.1, C₂₅ = −7.8, C₃₅ = −2.4, C₄₆ = −8.3.", "A polycrystal, by Hill's mean: bulk modulus 45.6 GPa, shear modulus 21.7 GPa, Young's modulus 56.2 GPa, Poisson's ratio 0.29.", "Held at the hybrid's lattice and not its own, and with its atoms relaxed, r²SCAN gives a bulk modulus of 51.1 GPa and a shear modulus of 22.2 GPa."]}, "run_times": {"this_calculation": ["r²SCAN relaxation in a fixed cell for the elastic constants, 9 runs (24 atoms, 60 k-points): from 19 s to 62 s (both of those: 6 steps) on 16 vCPUs, summing to 5.3 min.", "r²SCAN0 relaxation in a fixed cell for the elastic constants, 8 runs (24 atoms, 20 k-points): from 31 s (3 steps) to 3.8 min (5 steps) on 16 vCPUs, summing to 13 min.", "r²SCAN single point for the elastic constants, 12 runs (24 atoms): from 17 s (20 k-points) to 53 s (60 k-points) on 4 vCPUs (Intel Xeon), summing to 5.8 min.", "r²SCAN single point for the elastic constants, 4 runs (24 atoms, 60 k-points): 11 to 12 s each on 16 vCPUs, summing to 46 s.", "Together these used 5.3 vCPU-hours."]}}